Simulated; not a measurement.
{"material": "amorphous SiO₂/largely crystalline HfO₂ with an oxide layer of 50% Ba and 50% Tl", "family": "dipole layers between amorphous silica and largely crystalline hafnia", "design": {"dopant": "Tl", "codopant": "Ba", "share": 50}, "added_cations_1e14_per_cm2": {"Ba": 3.63, "Tl": 3.63}, "method": "Learned potentials made this structure. NEP89 quenched the two films, and PET-MAD relaxed them, and then, with every mass set to 25 u, melted the middle of the stack at 5000 K, held it at 3200 K for 4.5 ps, cooled it to 1400 K in 9 ps and then to 100 K, and relaxed it. r²SCAN at 500 eV (PAW, Γ point, dipole correction) then relaxed it for up to 12 steps, towards 0.12 eV/Å. Atoms tagged 0 stayed where the potentials put them, and those tagged 2 moved as one body. The undoped stacks' and crystalline oxides' values were calculated beforehand in the DFT code, with the same PAW files. A threshold shift is the vacuum step of a blank, which is the same stack with a layer of HfO₂, less this stack's.", "check_against_measurements": "This method missed its check: for six elements, differences between mean shifts were 0.32 V off, where 0.25 was allowed and predicting no change gives 0.44. That supports a large change's direction, and not its size. The other quantities are unchecked. No measured shift was compared for Ba. No measured shift was compared for Tl.", "limits": "There is no silicon channel, gate metal or fixed charge, and the layer was put at the interface by hand. The potentials have no explicit long-range electrostatics. PET-MAD's energies favour large dipoles more than r²SCAN's do, so it probably exaggerates differences between layers. The slab's free faces can set its gap. The melt's height is fixed by an assumed volume for each oxide, which the added thickness mostly repeats.", "note": "This is one small glass. Its step scatters from glass to glass by 0.6 to 1.2 V, depending on the layer, so only the mean of many is a prediction. A state's shares are as the DFT code divides it among the atoms, and another division would give other shares.", "zero_of_the_shifts": "The blank only adds HfO₂ to HfO₂, which should shift nothing, yet its vacuum step lies 0.26 ± 0.05 V from that of the stack with no layer, for an unknown cause. So the zero of these shifts is unsure by about that much, and those from the blank were mostly more negative than the measured ones.", "threshold_shift_of_all_cells_V": {"mean": -1.198, "standard_error": 0.087, "cells": 123, "mean_from_the_stack_with_no_layer": -0.944}, "r2SCAN": {"vacuum_step_hafnia_less_silica_eV": -1.131, "slab_gap_eV": 3.578, "highest_filled_state_shares": {"Si": 0.03, "O": 0.67, "Hf": 0.01, "Tl": 0.28, "Ba": 0.01}, "lowest_empty_state_shares": {"Si": 0.0, "O": 0.4, "Hf": 0.52, "Tl": 0.07, "Ba": 0.02}, "threshold_shift_V": -1.271, "largest_force_left_eV_per_angstrom": 0.128, "dopants": {"Ba": {"effective_coordination_number": 4.82, "oxygen_bond_angstrom": 2.68, "share_of_its_oxygens_on_Si": 0.71, "share_of_its_oxygens_on_Hf": 0.38}, "Tl": {"effective_coordination_number": 2.7, "oxygen_bond_angstrom": 2.548, "share_of_its_oxygens_on_Si": 0.67, "share_of_its_oxygens_on_Hf": 0.44}}, "Si_O_Si_bridges": 42, "oxygens_on_one_Si": 12, "O_O_bonds": 0}, "structure_from_the_learned_potentials": {"cell_angstrom": [10.5, 10.5, 29.0], "elements": "Si O O O O O Si Si Si O O Si O O O O Si O Si O O Si Si O O O Si O O Si O O Si Si O Si O Si O O Si Si Si O O O O O Si O O O O O O O O O Si O O O Si O Si O Si O O O Si O Hf Hf Hf O O O O O O O O O O O O Hf Hf Hf O O Hf Hf Hf O Hf Hf O Hf Hf O O O O O Hf O O O Hf Hf O Hf O O O Hf O Hf O O O O O O O O Hf O O O O O O Hf Hf Hf O Hf O O O O O O O Tl Ba Tl O Tl Ba O Ba Tl Ba O", "tags": "11100010111010010101100000010100011110001100100101010010101101101001010122221122211221111112112221212121112211112111221221111222221221212221112211111111111111", "positions_angstrom": [[6.984, 6.754, 12.942], [8.967, 5.282, 9.663], [6.384, 0.38, 12.629], [1.648, 9.165, 5.395], [3.771, 7.743, 5.018], [7.476, 1.032, 5.658], [9.019, 2.892, 13.05], [8.667, 5.42, 8.072], [7.896, 4.863, 10.864], [9.214, 1.73, 11.885], [4.235, 4.449, 10.399], [5.131, 8.196, 5.804], [6.504, 8.314, 12.737], [7.151, 5.95, 7.952], [3.136, 3.356, 6.961], [8.515, 6.824, 13.526], [9.757, 3.975, 6.049], [6.782, 3.881, 10.234], [4.71, 3.02, 6.933], [3.766, 0.056, 12.154], [1.994, 4.457, 9.035], [0.182, 9.459, 6.011], [2.316, 7.725, 5.714], [6.136, 0.165, 7.681], [9.752, 8.157, 5.674], [8.655, 4.036, 7.238], [6.038, 0.501, 6.121], [5.601, 10.066, 10.177], [9.465, 2.635, 5.244], [2.864, 5.341, 10.151], [4.958, 1.707, 5.995], [1.26, 6.576, 5.295], [10.224, 6.617, 5.859], [5.135, 0.439, 11.477], [10.437, 7.721, 15.035], [5.293, 3.28, 9.993], [6.985, 7.73, 15.772], [5.891, 5.716, 6.963], [1.317, 1.88, 8.262], [0.708, 3.971, 6.766], [6.839, 10.209, 9.073], [9.583, 8.064, 13.714], [0.189, 0.71, 8.421], [9.818, 6.382, 7.431], [5.897, 5.902, 13.714], [0.458, 9.828, 7.587], [9.933, 0.17, 5.296], [5.108, 2.069, 11.062], [9.016, 1.282, 6.012], [10.344, 3.037, 13.926], [6.062, 6.858, 5.789], [10.278, 0.351, 9.936], [9.345, 1.273, 7.633], [4.539, 5.926, 7.854], [7.222, 6.229, 11.38], [2.402, 7.455, 7.324], [8.418, 9.771, 11.435], [9.585, 5.311, 5.121], [8.856, 0.688, 10.749], [3.263, 6.935, 9.639], [4.741, 8.423, 7.375], [7.666, 1.038, 9.725], [7.655, 8.73, 16.805], [5.104, 2.772, 8.477], [7.433, 9.638, 12.742], [5.697, 9.625, 5.298], [1.774, 3.389, 7.831], [2.029, 5.592, 11.461], [5.662, 4.224, 6.363], [8.676, 4.201, 12.093], [3.788, 7.325, 8.131], [7.832, 8.997, 8.882], [4.4, 4.519, 23.542], [7.9, 9.772, 23.561], [6.15, 1.855, 22.446], [7.9, 0.74, 22.168], [2.641, 7.345, 20.321], [7.908, 4.926, 18.496], [6.152, 8.478, 23.93], [4.401, 3.266, 21.958], [7.904, 8.521, 21.975], [7.521, 2.088, 18.137], [6.816, 10.146, 16.986], [6.148, 5.667, 23.975], [6.147, 0.421, 23.982], [1.021, 7.724, 18.158], [6.12, 2.029, 20.274], [2.267, 6.16, 18.665], [4.354, 8.625, 19.806], [3.36, 3.626, 16.987], [6.137, 7.322, 20.35], [4.4, 0.739, 22.161], [7.814, 3.324, 19.692], [1.03, 3.41, 19.742], [4.399, 9.774, 23.558], [0.9, 0.74, 22.161], [0.9, 4.521, 23.548], [6.011, 0.738, 18.478], [4.402, 8.519, 21.974], [6.217, 6.001, 18.782], [7.898, 4.519, 23.546], [2.353, 9.196, 15.565], [2.65, 0.424, 23.978], [8.577, 9.449, 13.912], [4.404, 7.173, 18.368], [2.662, 2.038, 20.308], [2.652, 7.109, 22.455], [9.646, 3.227, 23.921], [9.187, 9.31, 16.71], [1.022, 10.336, 17.975], [4.549, 3.427, 19.868], [0.691, 8.899, 19.875], [9.653, 8.48, 23.931], [8.044, 8.71, 19.966], [9.685, 2.632, 20.121], [7.571, 7.792, 18.207], [7.9, 5.995, 22.163], [9.649, 1.858, 22.45], [6.125, 4.623, 20.267], [9.651, 7.11, 22.456], [2.652, 5.668, 23.976], [2.542, 9.839, 20.114], [9.521, 9.982, 19.821], [9.67, 7.475, 20.369], [1.762, 2.611, 17.916], [2.651, 3.228, 23.913], [0.895, 3.267, 21.964], [9.651, 0.423, 23.982], [2.65, 1.856, 22.444], [7.899, 3.268, 21.961], [2.892, 4.557, 19.777], [9.65, 5.668, 23.976], [0.902, 5.992, 22.162], [0.585, 5.088, 18.903], [0.9, 8.518, 21.974], [0.737, 8.851, 16.545], [0.9, 9.774, 23.557], [6.151, 7.11, 22.454], [6.149, 3.226, 23.915], [2.66, 0.743, 18.665], [4.249, 10.029, 18.255], [2.671, 5.484, 16.803], [4.401, 5.992, 22.157], [2.65, 8.48, 23.928], [6.253, 9.826, 19.858], [7.791, 2.57, 14.04], [4.353, 2.061, 18.227], [2.501, 7.925, 12.487], [9.828, 7.985, 9.957], [1.356, 4.895, 13.845], [4.976, 4.509, 17.989], [2.196, 0.752, 13.896], [8.94, 1.42, 16.089], [3.685, 3.004, 15.242], [4.457, 7.577, 15.556], [9.1, 5.601, 16.308], [5.457, 3.395, 13.524], [0.035, 8.217, 12.437]]}, "structure_after_r2SCAN": {"cell_angstrom": [10.5, 10.5, 29.0], "elements": "Si O O O O O Si Si Si O O Si O O O O Si O Si O O Si Si O O O Si O O Si O O Si Si O Si O Si O O Si Si Si O O O O O Si O O O O O O O O O Si O O O Si O Si O Si O O O Si O Hf Hf Hf O O O O O O O O O O O O Hf Hf Hf O O Hf Hf Hf O Hf Hf O Hf Hf O O O O O Hf O O O Hf Hf O Hf O O O Hf O Hf O O O O O O O O Hf O O O O O O Hf Hf Hf O Hf O O O O O O O Tl Ba Tl O Tl Ba O Ba Tl Ba O", "tags": "11100010111010010101100000010100011110001100100101010010101101101001010122221122211221111112112221212121112211112111221221111222221221212221112211111111111111", "positions_angstrom": [[7.155, 6.902, 12.992], [8.961, 5.272, 9.662], [6.427, 0.499, 12.627], [1.648, 9.165, 5.395], [3.771, 7.743, 5.018], [7.476, 1.032, 5.658], [9.136, 2.936, 13.05], [8.667, 5.42, 8.072], [7.904, 4.927, 10.891], [9.257, 1.81, 11.848], [4.168, 4.465, 10.394], [5.131, 8.196, 5.804], [6.604, 8.435, 12.775], [7.151, 5.95, 7.952], [3.136, 3.356, 6.961], [8.655, 7.025, 13.638], [9.757, 3.975, 6.049], [6.71, 4.015, 10.296], [4.71, 3.02, 6.933], [3.838, 0.033, 12.14], [1.968, 4.475, 9.013], [0.182, 9.459, 6.011], [2.316, 7.725, 5.714], [6.136, 0.165, 7.681], [9.752, 8.157, 5.674], [8.655, 4.036, 7.238], [6.038, 0.501, 6.121], [5.659, 10.124, 10.18], [9.465, 2.635, 5.244], [2.808, 5.367, 10.14], [4.958, 1.707, 5.995], [1.26, 6.576, 5.295], [10.224, 6.617, 5.859], [5.188, 0.495, 11.471], [10.54, 8.147, 15.128], [5.257, 3.328, 9.995], [6.912, 8.742, 15.753], [5.891, 5.716, 6.963], [1.317, 1.88, 8.262], [0.708, 3.971, 6.766], [6.882, 10.262, 9.067], [9.696, 8.308, 13.761], [0.189, 0.71, 8.421], [9.818, 6.382, 7.431], [6.088, 6.062, 13.798], [0.458, 9.828, 7.587], [9.933, 0.17, 5.296], [5.107, 2.118, 11.069], [9.016, 1.282, 6.012], [10.526, 3.14, 13.804], [6.062, 6.858, 5.789], [10.298, 0.372, 9.939], [9.345, 1.273, 7.633], [4.539, 5.926, 7.854], [7.398, 6.364, 11.429], [2.402, 7.455, 7.324], [8.418, 9.848, 11.402], [9.585, 5.311, 5.121], [8.882, 0.755, 10.73], [3.259, 6.949, 9.637], [4.741, 8.423, 7.375], [7.697, 1.112, 9.698], [7.796, 9.635, 16.715], [5.104, 2.772, 8.477], [7.504, 9.782, 12.764], [5.697, 9.625, 5.298], [1.774, 3.389, 7.831], [1.914, 5.625, 11.405], [5.662, 4.224, 6.363], [8.635, 4.238, 12.133], [3.788, 7.325, 8.131], [7.881, 9.058, 8.872], [4.525, 5.496, 23.463], [8.025, 10.748, 23.482], [6.274, 2.831, 22.367], [8.025, 1.716, 22.089], [2.753, 8.334, 20.25], [8.072, 5.914, 18.463], [6.276, 9.454, 23.851], [4.526, 4.243, 21.879], [8.028, 9.498, 21.896], [7.647, 3.099, 18.094], [7.129, 11.112, 17.062], [6.272, 6.643, 23.896], [6.271, 1.397, 23.903], [1.259, 8.694, 18.058], [6.225, 3.004, 20.202], [2.521, 7.117, 18.555], [4.488, 9.61, 19.707], [3.513, 4.544, 16.868], [6.266, 8.306, 20.256], [4.525, 1.715, 22.081], [7.938, 4.312, 19.638], [1.196, 4.403, 19.676], [4.524, 10.75, 23.478], [1.024, 1.717, 22.082], [1.024, 5.497, 23.469], [6.165, 1.72, 18.418], [4.527, 9.495, 21.895], [6.368, 6.967, 18.689], [8.023, 5.496, 23.467], [2.447, 9.689, 15.175], [2.774, 1.4, 23.899], [8.703, 9.665, 13.851], [4.517, 8.148, 18.307], [2.781, 3.001, 20.201], [2.776, 8.086, 22.376], [9.771, 4.204, 23.842], [9.367, 10.084, 16.505], [1.355, 11.408, 17.27], [4.663, 4.396, 19.785], [0.822, 9.695, 19.828], [9.778, 9.456, 23.852], [8.167, 9.684, 19.86], [9.83, 3.624, 20.02], [7.744, 8.717, 18.138], [8.025, 6.971, 22.083], [9.774, 2.834, 22.371], [6.239, 5.607, 20.182], [9.776, 8.087, 22.377], [2.776, 6.644, 23.896], [2.55, 10.812, 19.874], [9.732, 10.86, 19.553], [9.763, 8.394, 20.305], [1.868, 3.62, 17.834], [2.776, 4.204, 23.834], [1.02, 4.244, 21.885], [9.776, 1.399, 23.903], [2.775, 2.833, 22.365], [8.024, 4.244, 21.882], [3.021, 5.56, 19.776], [9.774, 6.644, 23.897], [1.026, 6.969, 22.083], [0.765, 6.083, 18.784], [1.025, 9.494, 21.895], [0.909, 9.613, 16.325], [1.025, 10.751, 23.478], [6.275, 8.086, 22.375], [6.273, 4.202, 23.836], [2.755, 1.701, 18.452], [4.411, 11.021, 18.189], [2.812, 6.404, 16.696], [4.526, 6.969, 22.078], [2.775, 9.456, 23.849], [6.404, 10.811, 19.811], [7.997, 2.625, 14.133], [4.466, 3.035, 18.122], [2.553, 8.133, 12.454], [9.808, 7.984, 10.04], [1.398, 5.117, 13.741], [5.08, 5.504, 17.92], [2.444, 1.239, 13.739], [9.409, 2.226, 16.35], [3.859, 3.82, 15.186], [4.605, 8.128, 15.269], [9.842, 6.059, 16.642], [5.728, 3.545, 13.541], [0.127, 8.368, 12.454]]}, "run_times": ["melt and quench of 2 cells with the learned potential PET-MAD, 64 runs (158 atoms): 1,939 to 5,186 s each on 4 vCPUs (AMD EPYC, Intel Xeon).", "r²SCAN relaxation, 123 runs (158 atoms): 122 to 1,612 s each on 16 vCPUs (AMD EPYC, Intel Xeon).", "HSE06 single point, 4 runs (158 atoms): 371 to 1,193 s each on 16 vCPUs (AMD EPYC, Intel Xeon)."]}